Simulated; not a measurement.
{"formula": "ZrOS", "space_group": "P2_13", "property": "Seebeck coefficient against doping and temperature", "of": {"carriers": "holes"}, "method": {"name": "Boltzmann equation at a constant relaxation time, on HSE06's bands with spin–orbit coupling, as our own script fitted them to its levels and r²SCAN's", "program": "The DFT code and BoltzTraP2 26.3.1"}, "notes": ["BoltzTraP2 interpolated the bands from 67 k-points that symmetry leaves distinct, and misses further points near the edges by about 3 meV.", "Each mass is that of one parabolic band with as many holes and the same conductivity or Seebeck coefficient.", "While one sign of carrier conducts, the coefficient depends on how the relaxation time changes with energy, and not on its length. The second set of values has scattering in proportion to the density of states, which in doped crystals missed measurements by more, nearly always falling short, and sometimes had the wrong sign.", "Doping only moves the Fermi level in the static crystal's bands, which is crude at 10²¹ per cm³. Phonon drag and polarons are left out, and whether the crystal can be so doped or so heated isn't calculated.", "The remaining notes are on the crystal's structure and ground state.", "The gap in r²SCAN is typically 20 to 30% too narrow, by our tests."], "caution": "Some of these results are doubtful; see the notes after them.", "structure": {"cell": {"a": 5.723}, "sites": [["Zr", "4a", 0.3213, 0.3213, 0.3213], ["O", "4a", 0.905, 0.905, 0.905], ["S", "4a", 0.5821, 0.5821, 0.5821]], "relaxed_in": "r²SCAN", "starting_structure": "a measured one from the Crystallography Open Database"}, "values": {"net_doping_per_cm3": [1e+18, 1e+19, 1e+20, 1e+21], "seebeck_coefficient_microvolt_per_K": {"300 K": [546, 350, 169, 66], "600 K": [659, 461, 271, 119], "900 K": [725, 527, 333, 158]}, "seebeck_coefficient_with_scattering_by_density_of_states_microvolt_per_K": {"300 K": [483, 288, 112, 29], "600 K": [581, 384, 195, 58], "900 K": [643, 445, 252, 88]}, "conductivity_over_relaxation_time_1e18_per_ohm_m_s": {"300 K": [0.025, 0.25, 2.4, 20], "600 K": [0.022, 0.22, 2.1, 19], "900 K": [0.02, 0.2, 1.9, 17]}, "fermi_level_below_the_valence_band_top_eV": {"300 K": [-0.1, -0.04, 0.04, 0.19], "600 K": [-0.26, -0.14, -0.01, 0.17], "900 K": [-0.45, -0.27, -0.09, 0.14]}, "conductivity_mass_in_electron_masses": {"300 K": [1.1, 1.1, 1.2, 1.4], "600 K": [1.3, 1.3, 1.3, 1.5], "900 K": [1.4, 1.4, 1.5, 1.6]}, "seebeck_mass_in_electron_masses": {"300 K": [1.5, 1.5, 1.6, 2.3], "600 K": [1.8, 1.8, 1.9, 2.2], "900 K": [2.0, 2.0, 2.0, 2.2]}, "highest_power_factor_over_relaxation_time_1e10_W_per_m_K2_s": {"300 K": 8.6, "600 K": 27, "900 K": 44}, "doping_at_that_power_factor_per_cm3": {"300 K": 1e+21, "600 K": 1e+21, "900 K": 1e+21}, "seebeck_coefficient_at_that_power_factor_microvolt_per_K": {"300 K": 66, "600 K": 119, "900 K": 158}, "with_a_coefficient_of_at_least_100_microvolt_per_K": {"highest_power_factor_over_relaxation_time_1e10_W_per_m_K2_s": {"300 K": 7.7}, "doping_at_that_power_factor_per_cm3": {"300 K": 4e+20}, "seebeck_coefficient_at_that_power_factor_microvolt_per_K": {"300 K": 100}}, "gap_of_these_bands_eV": 3.48}, "ground_state": {"method": "r²SCAN", "program": "dft", "energy_above_hull_meV_per_atom": 0, "magnetic_order": "none"}, "notes_on_the_results": {"notes": ["The bands are r²SCAN's, corrected by a fit to HSE06's own levels at 35 k-points. Near the edges the fit misses a point that is left out of it by about 2 meV, on average.", "The bands have a gap of 3.48 eV, against a gap of 2.80 eV in r²SCAN with spin–orbit coupling.", "Within 0.3 eV of their top, the valence bands have maxima at Γ (one valley, shared by 2 bands) and at Γ (one valley, 0.13 eV lower).", "The highest power factor is sought among the dopings of 10¹⁷ to 10²¹ per cm³ that give the coefficient the carriers' own sign, and leave the Fermi level within 0.5 eV of the gap. At 300, 600 and 900 K it is still rising at one of those limits. At 300 K its coefficient is under 100 μV/K in size, so the carriers' own conduction of heat would leave a poor thermoelectric.", "The remaining notes are on the crystal's structure and ground state.", "An estimate puts this formula's other structure higher. It rests on a stored DFT result in the DFT code's r²SCAN+rVV10, shifted by a fit to the scale of the DFT code's r²SCAN. Only the shift depends on a structure that a learned potential relaxed."], "on_the_method": {"known_error": "In our only tests with gaps over 1 eV in r²SCAN, on three oxides and TiCoSb, whose gaps reach 2.2 eV, it fell short of all 14 measured coefficients, typically by a third."}}, "run_times": {"this_property": ["r²SCAN+SOC single point with band energies, 2 runs (12 atoms, 54 k-points): 13 s (bands at 22 k-points) and 34 s (bands at 81 k-points) on 16 vCPUs (AMD EPYC).", "r²SCAN+SOC single point with band energies, 2 runs (12 atoms, 54 k-points, bands at 4 k-points): 20 s each on 4 vCPUs (AMD EPYC).", "Gaussian-process model of a hybrid's correction to the bands, 3 runs: 1 to 2 s each on 4 vCPUs (AMD EPYC), summing to 4 s.", "HSE06+SOC single point with band energies, 2 runs (12 atoms, 3×3×3 k-mesh, light settings): 3.4 min (bands at 13 k-points) and 4.0 min (bands at 18 k-points) on 16 vCPUs (AMD EPYC).", "BoltzTraP2, band interpolation and Boltzmann transport (12 atoms, 22 bands, 67 irreducible k-points): 9 s on 4 vCPUs (AMD EPYC).", "BoltzTraP2, band interpolation and search for valleys (12 atoms, 22 bands, 67 irreducible k-points): 3 s on 4 vCPUs (AMD EPYC).", "Together these used 2.2 vCPU-hours."]}}